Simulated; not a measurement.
{"formula": "LaRh2O6", "space_group": "P-31m", "property": "relaxed structure and formation energy", "method": {"name": "r²SCAN", "program": "dft", "known_error": "On oxides and halides in our tests, it missed measured formation enthalpies by 0.07 eV per atom and volumes by 1% on average. Its competing phases and elements may have used any of our builds. Put on one zero, their energies agreed within 0.13 meV per atom in nine of ten, but about one magnetic run in fifty ended in another state."}, "notes": ["A learned potential took the relaxation's first steps, and DFT finished it. No distortion of lower symmetry was looked for, except any that an order of spins or orbitals brings, so the crystal may be unstable against one.", "The hull is built from a list of measured and predicted phases of these elements, in the same method. Most of those were relaxed by a learned potential and then loosely by DFT, which in a few left the potential's cell as it was.", "In our tests the cohesive energies of 22 transition metals missed by 0.4 eV per atom on average, and a compound carries its elements' errors in proportion.", "The formation energy is relative to double hcp La, fcc Rh and O₂ molecules.", "Our list of phases has no other structure of this formula, so none was compared.", "Its gap is called direct or indirect in the zone of the magnetic cell, which is twice as large as the crystal's primitive cell and folds its bands.", "The calculation leaves out spin–orbit coupling, which is strong on Rh, and can change or remove the moments, and with them the order and any gap.", "r²SCAN can choose the wrong magnetic order, or give one to a crystal that really has none."], "caution": "Some of these results are doubtful; see the notes after them.", "values": {"formation_energy_eV_per_atom": -1.643, "energy_above_hull_meV_per_atom": 62, "cohesive_energy_eV_per_atom": 5.18, "band_gap_eV": 0.18, "gap_is_direct": false, "least_direct_gap_eV": 0.29, "density_g_per_cm3": 6.1, "volume_Å3_per_atom": 13.33, "magnetic_order": "antiferromagnetic", "kind_of_order_is_decided_in_this_method": true, "net_moment_μB_per_formula_unit": 0.0, "dimensions_of_bonding": 3, "is_polar": false, "nearest_neighbours_Å": {"Rh–O": 1.96, "La–O": 2.43}, "neighbours": {"La": "6 O at 2.43 Å [LaO₆ octahedron, angles 86 to 94°]", "Rh": "6 O at 1.96 Å [RhO₆ octahedron, angles 81 to 94°]", "O": "2 Rh at 1.96 Å (99° apart) and 1 La at 2.43 Å"}, "shortest_distances_of_other_pairs_Å": {"Rh–Rh": 3.0, "La–Rh": 3.95}, "lowest_mixture_of_other_formulas": [{"formula": "La3Rh3O11", "space_group": "Pn-3", "share_of_atoms": 0.63, "formation_energy_eV_per_atom": -2.199, "structure_is_by_analogy": true}, {"formula": "RhO2", "space_group": "P4_2/mnm", "share_of_atoms": 0.333, "formation_energy_eV_per_atom": -0.956, "structure_is_from": "the Materials Project"}, {"formula": "O2", "space_group": "C2/m", "share_of_atoms": 0.037, "formation_energy_eV_per_atom": -0.028, "structure_is_from": "the Materials Project"}], "energy_above_that_mixture_meV_per_atom": 62}, "structure": {"cell": {"a": 5.188, "c": 5.146}, "sites": [["La", "1a", 0, 0, 0], ["Rh", "2d", "1/3", "2/3", 0.5], ["O", "6k", 0.3691, 0, 0.2916]], "relaxed_in": "r²SCAN", "before_relaxation": {"source": "a calculated one from the Alexandria database", "space_group": "P-31m", "cell": {"a": 5.266, "c": 5.137}, "sites": [["La", "1a", 0, 0, 0], ["Rh", "2d", "1/3", "2/3", 0.5], ["O", "6k", 0.3685, 0, 0.288]]}}, "notes_on_the_results": {"notes": ["Through its 6 O, La shares corners with 12 Rh. Through its 6 O, Rh shares edges with 3 Rh, and corners with 6 La.", "The relaxed crystal is itself among the listed phases, one from Alexandria.", "Without a U, the gap in r²SCAN of a compound with moments on an open d shell can be several times too narrow."]}, "run_times": {"relaxation_and_ground_state": ["The learned potential PET-MAD, first guess at the structure, which DFT may not use (9 atoms): 10 s on 4 vCPUs (Intel Xeon).", "r²SCAN single point, 7 runs (9 atoms): from 7 s (7×7×7 k-mesh, light settings) to 13 s (336 k-points, spin-polarised, light settings) on 4 vCPUs (AMD EPYC), summing to 70 s.", "r²SCAN single point, 9 runs (spin-polarised): from 6 s (18 atoms, 150 k-points, light settings) to 20 s (36 atoms, 84 k-points, light settings) on 16 vCPUs (AMD EPYC), summing to 1.9 min.", "r²SCAN relaxation (9 atoms, 392 k-points, spin-polarised, 5 steps): 9 s on 16 vCPUs (AMD EPYC).", "r²SCAN single point (9 atoms, 7×7×7 k-mesh, spin-polarised, light settings): 99 s on 4 vCPUs (AMD EPYC).", "r²SCAN single point with band energies, 3 runs (18 atoms, 500 k-points, spin-polarised): from 20 s (bands at 40 k-points) to 27 s (bands at 74 k-points) on 16 vCPUs (AMD EPYC), summing to 69 s.", "Together these used 63 vCPU-minutes."]}}